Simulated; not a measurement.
{"defect": "a vacancy of O", "passivant": "2 F", "place": "2.5 Å into the amorphous InGa₃Zn₂O₈ from interface 1, amorphous InGa₃Zn₂O₈ under amorphous HfO₂", "stack": "amorphous HfO₂ on amorphous InGa₃Zn₂O₈", "series": ["the passivants of one O vacancy (at O227, a vacancy of O) in a stack of amorphous HfO₂ on amorphous InGa₃Zn₂O₈, by the passivant", "2 F at the O vacancy of amorphous InGa₃Zn₂O₈ in a stack of amorphous HfO₂ on amorphous InGa₃Zn₂O₈, by its depth at interface 1, amorphous InGa₃Zn₂O₈ under amorphous HfO₂", "2 F, at the vacancy that O227 leaves in a stack of amorphous HfO₂ on amorphous InGa₃Zn₂O₈, and in stacks made from the same glass, by the channel's share of In among In and Ga"], "model": "The clean cell has 260 atoms and is 11.0 × 11.0 Å in the plane. It repeats 14 Å of amorphous InGa₃Zn₂O₈ and 12 Å of amorphous HfO₂, with no vacuum. The periodic stack has 14 Å of amorphous InGa₃Zn₂O₈ and 12 Å of amorphous HfO₂, with two abrupt interfaces and no hydrogen. Both glasses were melted and quenched together, with walls to keep their cations from mixing, on the learned potential NEP89, and then annealed on the learned potential PET-MAD, while a restraint kept the layers from polarising along the normal. This one was chosen from 8 that r²SCAN relaxed, by their energies, gaps, built-in fields and odd coordinations. It was quenched as InGaZnO₄, and Ga then replaced half of the In, evenly in depth and on the sites with fewer neighbours. r²SCAN aged it by keeping whichever of 601 local disturbances lowered it, and relaxed its atoms and its period at a fixed area. The glass rearranged on that replacement, with atoms moving by up to 2.3 Å, so a site may have other neighbours than in the InGaZnO₄ stack. It is one model of many possible local structures.", "method": "Plane-wave PAW DFT in our DFT code, with waves that fade out about a cutoff of 510 eV and end at 561, the one k-point (¼, ¼, ¼) and 0.01 eV of Gaussian smearing. The meta-GGA r²SCAN and the screened hybrid HSE06 each relaxed all the atoms, at a fixed lattice. The learned potential PET-MAD, which knows no charge, relaxed 46 starts of the bare defect and 56 with the passivant, and proposed their forms. Rough neutral single points, and then the relaxed states' orbitals, suggested which charges could be stable with the Fermi level between about 0.0 and 3.1 eV on HSE06's scale below. No charge past ±4 was tried, nor past ±2 in a cell that differs from the clean one only by an O atom or an added H. r²SCAN relaxed the likeliest forms, and any that were built by rule, with the charge +2, +1 or 0 when bare and 0 with the passivant. In each charge that the bare defect or the passivated one held, it also relaxed any new form among the lowest two that another learned potential found from those forms and 32 or more distortions. For the bare and the passivated defect that search had two rounds, whose starts and forms are counted together, repeats included. The second had more and other distortions, and handed up to twice as many forms to r²SCAN. HSE06 relaxed the lowest of them, and further starts. Each charge's lowest state was then solved again with a free spin and a search for lower electronic states. A charge counts only if it stays at the defect, and its periodic images are removed by this study's own solution of Komsa and Pasquarello's model for layered dielectrics. The single points are only of the charges that HSE06 holds. So small a cell can't show a shallow level. A layer's band edges are calculated apart, in the same functional on a k-mesh, and lined up by the potential at its inner atoms. They are the bulk material's, and lack a thin layer's confinement, though a monolayer's are those of the lone sheet. A crystal's have r²SCAN's shift from spin–orbit coupling, which nothing else has, and a glass's lie in the tails of its bands. No energy has vibrations or temperature.", "known_errors": "Against 10 measured activation energies of H₂'s reaction with dangling bonds and of the H's loss, with zero-point terms, HSE06 was 0.35 eV off on average (16% of their size). That missed our marks, but beat predicting no change between like cases. The others' mean misses were: HISS 0.36 eV (17%), r²SCAN 0.39 eV (18%). At the Si and Ge of a channel, its barriers counted from H₂ in the gas were on average 0.33 eV too low (21%), and its energies to free an H atom 0.48 eV too high (18%). Some of the measured barriers count from H₂ dissolved in the oxide, which could move that first error by 0.1 eV (6%) either way. Those are all in Si, SiGe, SiC or SiO₂, and no other material's, passivant's or step's energy was checked. r²SCAN's anharmonic X–H stretches were on average 2.6% from 12 measured ones, some of them on free surfaces. That failed our check, as it did no better between like cases than predicting no change. Against 10 measured levels of dangling bonds at Si and SiC under SiO₂, HSE06 was 0.58 eV off on average (28% of the gap). That failed our check, as it did no better between like cases than predicting no change. On Si its +1/0 levels were on average 0.31 eV too low (28%), and its 0/−1 levels 0.13 eV too high (12%). On SiC those of a C adatom over a second-layer C, which may not be the measured centre, were 2.01 eV too high (62%). Against 46 measured levels of main-group defects in bulk crystals, placed in the middle of such stacks' channels, HSE06 gave a value for 43, and was 0.13 eV off on average (7% of the gap). That missed our marks, but beat predicting no change between like cases. Against 24 measured levels of transition metals placed likewise, HSE06 was 0.18 eV off on average (13% of the gap). That passed our check. Against 9 measured levels in insulators, which are less surely assigned, HSE06 gave a value for 7, and was 0.54 eV off on average (8% of the insulator's calculated gap), mostly too low. That missed our marks, but beat predicting no change between like cases. Against 36 measured valence offsets at insulators, HSE06 was 0.73 eV off on average (36% of their size), mostly too low. That missed our marks, but beat predicting no change between like cases. HSE06's isotropic hyperfine couplings were a median of 22% from 9 measured ones. That missed our marks, but beat predicting no change between like cases. A 4×4 k-mesh moved r²SCAN's formation energies of seven defects by up to 0.03 eV (about 1%) in a stack on Si that is 12 Å wide, and a Si vacancy's by 0.18 eV (about 5%) in one of 11 Å. The search for forms had one round unless the method says two, and it can miss a lower one, above all in a glass. After one round, a harder search put some charge over 0.1 eV lower in r²SCAN in 18 of 70 random defects, by 0.55 eV on average (19% of those formation energies) and up to 1.3. After two, a third round did so in 8 of 50 others, by 0.47 eV on average (23% of those formation energies) and up to 1.0. A state with fewer than two unpaired electrons had our DFT code's light search for lower electronic states, and its standard one lowered none of 180 such states. In 139 defects, VASP's r²SCAN levels on the same structures differed by 0.02 eV on average (0.8% of the first layer's HSE06 gap). In 73 cases drawn at random, a wider search from another seed found a passivated form over 0.1 eV lower in r²SCAN for 21, by up to 3.44 eV (74% of its binding energy). In 69 cases, VASP's r²SCAN binding energy on the same structures differed by 0.03 eV on average (0.5%).", "notes": ["The lone interstitial: In HSE06's charge −1 it brings the new bonds Ga30–O66, Zn42–F261 and Zn48–F261. Charge +1 is lower in part of the gap, with holes in a new bond between two of the stack's anions beside the F. At the valence edge only the ion is used, since such a glass can trap holes in that way by itself.", "In HSE06 the valence band of amorphous HfO₂ reaches into the gap of amorphous InGa₃Zn₂O₈, to 0.49 eV, so a level or a Fermi level under that lies in that band.", "Bare: In HSE06's charge +2 the stack has rebonded well beyond the defect, and an atom over 5 Å away has moved by over 1 Å. Its energy and levels include that rearrangement.", "Bare: No vacancy was annealed. An ionic glass can close up around an ionised one, so charge +2 may reach lower forms, which would raise its levels. In two bulk cells of amorphous IGZO, anneals gained 0.5 to 0.9 eV, though much of that may have been the glass's own ageing.", "Bare: A level within about 1 eV of an edge of amorphous InGa₃Zn₂O₈ may be that of a carrier which the glass traps by itself, beside the defect.", "Bare: At a level outside the gap of amorphous InGa₃Zn₂O₈, one of the two charges would in time give its carrier to those bands. It stays at the defect here, since this thin cell's gap is wider or its own atoms hold it.", "With the passivant: No other charge was run, as no form had an orbital at the defect that could take one in that range. This cell can't show a shallow level.", "Bare: In a separate study of the same states, a cell of twice the area moved HSE06's level +2/+1 by -0.38 eV (13% of the gap) and +1/0 by +0.37 eV (13% of the gap). So the levels aren't converged to better than that."], "conventions": "Edges, levels and orbitals count from each functional's own valence edge of amorphous InGa₃Zn₂O₈, where that layer comes nearest to the bare defect, though a lone interstitial inside that layer counts from the edge at its own place. A built-in field makes that edge vary with depth, which moves any energy that changes the charge. A binding energy is what it takes to remove the passivant, and a reaction energy is negative where passivation gives energy off. An energy at an edge or at mid-gap has the Fermi level there in amorphous InGa₃Zn₂O₈, and each defect in its lowest held charge. Atoms keep their numbers in the clean stack, added ones follow those, and z runs across the layers. Each near atom is at its periodic image nearest the defect, so a bond may cross the cell's edge. An IAO charge is an atom's charge in our DFT code's intrinsic atomic orbitals.", "band_edges_eV": {"HSE06": {"amorphous InGa₃Zn₂O₈": {"valence": 0.0, "conduction": 2.86}, "amorphous HfO₂": {"valence": 0.49, "conduction": 6.04}}, "HISS": {"amorphous InGa₃Zn₂O₈": {"valence": 0.0, "conduction": 3.81}, "amorphous HfO₂": {"valence": 0.52, "conduction": 6.88}}, "TASK": {"amorphous InGa₃Zn₂O₈": {"valence": 0.0, "conduction": 2.71}, "amorphous HfO₂": {"valence": 0.35, "conduction": 5.67}}, "r²SCAN": {"amorphous InGa₃Zn₂O₈": {"valence": 0.0, "conduction": 1.71}, "amorphous HfO₂": {"valence": 0.38, "conduction": 4.82}}}, "binding_energy_eV": {"against 2 free F atoms": {"with both in charge 0": {"HSE06": 8.55, "HISS": 9.02, "r²SCAN": 9.15}, "at the valence edge": {"HSE06": 2.99, "HISS": 2.2, "r²SCAN": 5.43}, "at mid-gap": {"HSE06": 5.85, "HISS": 6.01, "r²SCAN": 7.14}, "at the conduction edge": {"HSE06": 8.55, "HISS": 9.02, "r²SCAN": 8.85}}, "against 2 separate atoms of interstitial F, as found at one place 5.4 Å into the amorphous InGa₃Zn₂O₈": {"at the valence edge, with that as the fluoride ion": {"HSE06": 2.1, "r²SCAN": 1.98}, "at mid-gap, with that as the fluoride ion": {"HSE06": 2.1, "r²SCAN": 1.98}, "at the conduction edge, with that as the fluoride ion": {"HSE06": 1.94, "r²SCAN": 1.98}, "at mid-gap, with that in its lowest charge, which in HSE06 is +1": {"HSE06": 1.02, "r²SCAN": 1.98}}}, "reaction_energy_at_mid-gap_eV": {"exchanging atoms with F₂ molecules": {"HSE06": -4.29, "HISS": -4.71, "r²SCAN": -5.43}, "from 2 HF, giving off H₂": {"HSE06": 1.52, "HISS": 1.37, "r²SCAN": 0.2}}, "effect on the gap of amorphous InGa₃Zn₂O₈": {"bare, it has a deep level in the gap; with the passivant, it is neutral across the gap": ["HSE06", "HISS"], "bare, it has the charge +2 across the gap, as a fixed charge or an ionised donor; with the passivant, it is neutral across the gap": ["r²SCAN"]}, "lowest_held_charges_as_the_Fermi_level_rises_through_that_gap": {"bare": {"HSE06": ["+2", "0"], "HISS": ["+2", "0"], "TASK": ["+2", "0"], "r²SCAN": ["+2"]}, "passivated": {"HSE06": ["0"], "HISS": ["0"], "r²SCAN": ["0"]}}, "charge_transition_levels_eV": {"bare": {"+2/0": {"HSE06": 2.78, "HISS": 3.41, "TASK": 2.03, "r²SCAN": 1.86}}, "passivated": "No deep level was found."}, "agreement_of_the_functionals": {"spread_of_the_binding_energy_at_mid-gap": "1.29 eV, or 22% of HSE06's binding energy", "all_give_the_reaction_with_the_elements_one_sign": true, "all_give_one_effect_on_the_gap": false}, "bare_at_mid-gap_in_HSE06": [{"charge": "+2", "net_spin_moment_mu_B": 0, "atoms": [{"atom": "Ga12", "bonds_angstrom": {"O196": 1.869, "O212": 1.903, "O112": 1.926, "O235": 2.014, "O90": 2.081}, "iao_charge": 1.08, "iao_charge_in_the_clean_stack": 1.07}, {"atom": "Ga21", "bonds_angstrom": {"O85": 1.773, "O213": 1.839, "O197": 1.856, "O251": 1.919}, "bond_angles_degrees": [83.6, 102.3, 103.8, 104.4, 115.6, 136.2], "iao_charge": 1.04, "iao_charge_in_the_clean_stack": 1.03}, {"atom": "In26", "bonds_angstrom": {"O191": 2.026, "O95": 2.083, "O105": 2.115, "O251": 2.128, "O211": 2.312}, "iao_charge": 1.22, "iao_charge_in_the_clean_stack": 1.19}, {"atom": "Ga8", "bonds_angstrom": {"O253": 1.826, "O112": 1.854, "O119": 1.868, "O211": 1.95}, "bond_angles_degrees": [94.3, 102.0, 106.1, 109.3, 117.8, 123.0], "iao_charge": 1.12, "iao_charge_in_the_clean_stack": 1.08}, {"atom": "O235", "bonds_angstrom": {"Ga4": 1.868, "Zn42": 1.922, "Ga12": 2.014}, "bond_angles_degrees": [107.2, 110.2, 128.5], "iao_charge": -0.91, "iao_charge_in_the_clean_stack": -0.94}, {"atom": "In23", "bonds_angstrom": {"O113": 2.097, "O259": 2.113, "O114": 2.142, "O90": 2.218, "O91": 2.236, "O212": 2.466}, "iao_charge": 1.17, "iao_charge_in_the_clean_stack": 1.18}, {"atom": "O196", "bonds_angstrom": {"Ga12": 1.869, "Zn51": 2.008, "In34": 2.124}, "bond_angles_degrees": [93.3, 115.4, 150.0], "iao_charge": -0.94, "iao_charge_in_the_clean_stack": -0.9}, {"atom": "Zn42", "bonds_angstrom": {"O235": 1.922, "O260": 1.997, "O101": 2.01, "O249": 2.208}, "bond_angles_degrees": [85.0, 87.0, 97.9, 101.2, 119.5, 142.2], "iao_charge": 1.52, "iao_charge_in_the_clean_stack": 1.52}], "distances_across_the_defect_angstrom": {"Ga21–In26": 3.41, "Ga12–In26": 4.52, "Ga12–Ga21": 5.05}, "new_bonds_angstrom": {"Ga12–O90": 2.08, "Ga12–O235": 2.01, "Zn42–O101": 2.01}, "broken_bonds_angstrom": {"Ga8–O235": 2.69, "In23–O196": 2.79, "Zn42–O112": 3.42, "Zn45–O101": 3.05, "Zn59–O121": 2.62}, "largest_move_of_a_host_atom_angstrom": {"within 5 Å": 1.43, "beyond": 1.1}, "included_correction_for_periodic_images_eV": 0.2}], "passivated_in_HSE06": [{"charge": "0", "net_spin_moment_mu_B": 0, "atoms": [{"atom": "F261", "bonds_angstrom": {"Ga12": 1.924, "In26": 2.091}, "bond_angles_degrees": [131.2], "iao_charge": -0.51}, {"atom": "F262", "bonds_angstrom": {"Ga12": 1.932, "Ga20": 1.991}, "bond_angles_degrees": [101.7], "iao_charge": -0.47}, {"atom": "Ga12", "bonds_angstrom": {"O212": 1.838, "O196": 1.865, "O112": 1.876, "F261": 1.924, "F262": 1.932}, "iao_charge": 1.14, "iao_charge_in_the_clean_stack": 1.07}, {"atom": "Ga21", "bonds_angstrom": {"O85": 1.787, "O213": 1.87, "O197": 1.886, "O251": 1.916}, "bond_angles_degrees": [84.4, 97.8, 100.4, 102.3, 107.9, 153.8], "iao_charge": 1.05, "iao_charge_in_the_clean_stack": 1.03}, {"atom": "In26", "bonds_angstrom": {"O191": 2.071, "F261": 2.091, "O95": 2.112, "O251": 2.136, "O105": 2.138, "O211": 2.393}, "iao_charge": 1.21, "iao_charge_in_the_clean_stack": 1.19}], "distances_across_the_defect_angstrom": {"Ga21–In26": 3.37, "Ga12–In26": 3.66, "Ga12–Ga21": 3.77}, "new_bonds_angstrom": {"Ga12–F261": 1.92, "Ga12–F262": 1.93, "Ga20–F262": 1.99, "In26–F261": 2.09}, "largest_move_of_a_host_atom_angstrom": {"within 5 Å": 0.35, "beyond": 0.17}, "included_correction_for_periodic_images_eV": 0.0, "near_atoms_angstrom": {"F261": [-0.74, -0.73, -0.09], "F262": [1.13, 0.73, 0.19], "Ga12": [1.08, -1.02, -0.63], "Ga21": [-0.6, 2.2, 0.37], "O85": [-0.88, 1.29, 1.88], "O112": [1.57, -0.02, -2.14], "In26": [-2.43, -0.16, -1.18], "O197": [0.33, 2.58, -1.23], "O196": [0.46, -2.75, -0.92], "O212": [2.46, -1.55, 0.47], "O251": [-2.1, 1.91, -0.78], "Ga20": [2.1, 1.8, -1.19], "Zn57": [0.46, 0.76, 3.18], "O211": [-1.2, 0.74, -3.03], "O237": [2.25, 0.64, 2.4], "Zn51": [-1.17, -3.23, 0.32], "O191": [-3.52, -0.18, 0.58], "O95": [-2.6, -2.15, -1.85], "O82": [2.61, 2.8, 0.58], "O218": [3.75, 0.94, -0.67], "O257": [-2.28, -2.72, 1.72], "Ga15": [3.62, 1.2, 1.22], "O213": [-0.91, 3.97, 0.9], "O105": [-4.12, -0.16, -2.49]}}], "higher_forms_with_the_passivant": {"charge 0": {"r²SCAN": [{"eV_higher": 0.34, "net_spin_moment_mu_B": 0, "new_bonds_angstrom": {"Ga8–F262": 2.09, "Ga12–F261": 1.86, "Ga12–F262": 2.04, "In26–F262": 2.17, "In34–F262": 2.32}, "broken_bonds_angstrom": {"In26–O211": 2.95}}, {"eV_higher": 0.45, "net_spin_moment_mu_B": 0, "new_bonds_angstrom": {"Ga12–F261": 1.87, "Ga12–F262": 1.98, "In26–F261": 2.1, "O89–Hf174": 2.8, "Hf144–F262": 2.62}, "broken_bonds_angstrom": {"O109–Hf147": 3.04}}]}}, "run_times": ["r²SCAN relaxation in our DFT code, 55 runs (259 to 261 atoms): 158 to 686 s each on 16 vCPUs (AMD EPYC, Intel Xeon, Intel Xeon 6975P-C, Intel Xeon Platinum 8375C).", "search of the defect's forms with the learned potential PET-MAD, 6 runs (259 to 261 atoms): 192 to 550 s each on 16 vCPUs (AMD EPYC, Intel Xeon).", "r²SCAN single point with a search for lower states in our DFT code, 8 runs (259 to 261 atoms): 178 to 422 s each on 32 vCPUs (AMD EPYC, AMD EPYC 9755).", "r²SCAN rough single points on the proposed forms in our DFT code, 11 runs (259 to 261 atoms): 50 to 336 s each on 16 vCPUs (AMD EPYC, Intel Xeon).", "relaxations with a learned potential, and not DFT, 14 runs (259 to 261 atoms): 7 to 17 s each on one shared H100.", "HSE06 relaxation in our DFT code, 6 runs (260 to 261 atoms): 405 to 2,720 s each on 32 vCPUs (AMD EPYC, Intel Xeon).", "HSE06 single point with a search for lower states in our DFT code, 2 runs (260 to 261 atoms): 1,134 to 2,975 s each on 32 vCPUs (AMD EPYC, AMD EPYC 9755).", "HSE06 relaxation in our DFT code, 3 runs (259 to 261 atoms): 27 to 31 s each on one H200.", "HSE06 relaxation in our DFT code, 3 runs (259 atoms): 30 to 50 s each on one H100.", "HSE06 single point with a search for lower states in our DFT code, 3 runs (259 to 261 atoms): 62 to 67 s each on one H200.", "HSE06 single point with a search for lower states in our DFT code, 3 runs (259 to 261 atoms): 62 to 78 s each on one H100.", "HISS single point with a search for lower states in our DFT code, 2 runs (259 atoms): 84 to 92 s each on one H100.", "HISS single point with a search for lower states in our DFT code, 2 runs (260 to 261 atoms): 1,372 to 1,857 s each on 32 vCPUs (AMD EPYC, Intel Xeon).", "HISS single point with a search for lower states in our DFT code (259 atoms): 82 s on one H200.", "TASK single point with a search for lower states in our DFT code, 4 runs (259 to 260 atoms): 219 to 634 s each on 32 vCPUs (AMD EPYC)."]}